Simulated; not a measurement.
{"formula": "Sc4RuPd2Sn", "space_group": "R-3m", "property": "plasma frequency and Fermi velocity", "method": {"name": "r²SCAN", "program": "The DFT code and BoltzTraP2 26.3.1", "known_error": "In our tests on 28 metals, its plasma frequencies missed the measured ones by 13% in the median and were mostly too high, most of all in the magnets Fe and FeSn, at 1.7 and 2.6 times the measured."}, "notes": ["BoltzTraP2 interpolated the bands from 8570 irreducible k-points. The sums over the Fermi surface are at 300 K, without spin–orbit coupling. The plasma frequency is Drude's, unscreened. All electrons are taken to have one mean free path λ, which isn't calculated. Correlations that make electrons heavier are left out."], "structure": {"cell": {"a": 4.705, "c": 23.32}, "sites": [["Sc", "6c", 0, 0, 0.1149], ["Sc", "6c", 0, 0, 0.3682], ["Ru", "3a", 0, 0, 0], ["Pd", "6c", 0, 0, 0.249], ["Sn", "3b", 0, 0, 0.5]], "relaxed_in": "r²SCAN", "starting_structure": "a calculated one from the Alexandria database"}, "values": {"plasma_frequency_eV": 2.87, "rms_fermi_velocity_1e5_m_per_s": 4.42, "resistivity_times_mean_free_path_1e-16_ohm_m2": 28.7, "lowest_plasma_frequency_eV": 2.77, "highest_plasma_frequency_eV": 2.91, "resistivity_times_mean_free_path_along_best_axis_1e-16_ohm_m2": 27.5, "resistivity_times_mean_free_path_along_worst_axis_1e-16_ohm_m2": 31.7}, "ground_state": {"method": "r²SCAN", "program": "dft", "energy_above_hull_meV_per_atom": 61, "magnetic_order": "none"}, "notes_on_the_results": {"notes": ["The plasma frequency is 2.91 eV in the ab plane and 2.77 along c, with a root mean square of 2.87. On their own k-mesh, these sums have 0.30 states per eV and atom at the Fermi level.", "The resistivity times λ is 27.5 × 10⁻¹⁶ Ω m² in the ab plane and 31.7 along c, with a harmonic mean of 28.7."]}, "run_times": {"this_property": ["r²SCAN single point with band energies, 2 runs (8 atoms, 338 k-points): 11 s (bands at 58 k-points) and 17 s (bands at 144 k-points) on 4 vCPUs (AMD EPYC).", "r²SCAN single point with band energies, 15 runs (8 atoms, 338 k-points): from 11 s (bands at 396 k-points) to 35 s (bands at 1,428 k-points) on 16 vCPUs (AMD EPYC), summing to 5.2 min.", "BoltzTraP2, band interpolation and Boltzmann transport, 5 runs (8 atoms, 4 bands): from 5 s (144 irreducible k-points) to 47 s (2,891 irreducible k-points) on 4 vCPUs (Intel Xeon), summing to 70 s.", "BoltzTraP2, band interpolation and Boltzmann transport (8 atoms, 4 bands, 8,570 irreducible k-points): 5.1 min on 32 vCPUs (AMD EPYC).", "Together these used 4.2 vCPU-hours."]}}